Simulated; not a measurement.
{"formula": "VCo2Cu", "space_group": "Fm-3m", "property": "magnetic ground state among collinear orders", "method": {"name": "r²SCAN", "program": "dft", "known_error": "On metals of V to Ni other than oxides and halides in our tests, it told rightly whether a magnet has a net moment or is an antiferromagnet in 82 of 96, made strong magnets' net moments 14% too large on average, and gave moments to 13 of 22 that have no magnetic order. Its competing phases and elements may have used any of our builds. Put on one zero, their energies agreed within 0.13 meV per atom in nine of ten, but about one magnetic run in fifty ended in another state."}, "notes": ["The moments are spins alone, and a site's is that within a sphere whose radius is about 0.4 of its atom's shortest bond.", "r²SCAN puts the magnetic metals Cr, Fe and Co too low in energy beside many of their compounds, so one that has been made can seem unstable, most of all where that element is among its competing phases.", "Plain r²SCAN's moments in the antiferromagnetic metals that we tested were about right where the measured ones are large, but 1 to 2 μB too high where those are about 2 μB or less. Plain r²SCAN also gives moments, small or large, to many metals that have no magnetic order."], "caution": "Some of these results are doubtful; see the notes after them.", "values": {"magnetic_order": "antiferromagnetic", "kind_of_order_is_decided_in_this_method": true, "net_moment_μB_per_formula_unit": 0.0, "site_moments_μB": {"Co": [1.54, -1.54]}, "list_of_orders": [{"order": "the ground state's order (spins opposed in 1/3 of the Co–Co pairs at 2.80 Å)", "energy_meV_per_magnetic_atom": -136}, {"order": "spins opposed in all of the Co–Co pairs at 2.80 Å (1.1 μB on Co)", "energy_meV_per_magnetic_atom": -47}, {"order": "spins opposed in 3/4 of the Co–V pairs at 2.43 Å and half of the Co–Co pairs at 2.80 Å (0.3 μB on V and 1.1 μB on Co)", "energy_meV_per_magnetic_atom": -26}, {"order": "Co opposed to V (spins opposed in all of the Co–V pairs at 2.43 Å and none of the Co–Co pairs at 2.80 Å) (0.4 μB on V and 0.5 μB on Co)", "energy_meV_per_magnetic_atom": 0}]}, "structure": {"cell": {"a": 5.671}, "sites": [["V", "4a", 0, 0, 0], ["Co", "8c", 0.25, 0.25, 0.25], ["Cu", "4b", 0.5, 0.5, 0.5]], "relaxed_in": "r²SCAN", "starting_structure": "a calculated one from the Alexandria database"}, "ground_state": {"method": "r²SCAN", "program": "dft", "energy_above_hull_meV_per_atom": 60}, "notes_on_the_results": {"notes": ["By their coarse meshes of k-points, the list's energies can be several meV off.", "Spins are opposed in 1/3 of the Co–Co pairs at 2.84 Å and in 2/3 at 4.01 Å. The spins form alternating (100) layers, 2.8 Å apart.", "This is the lowest state found from eight collinear starts. The list's distances and energies, per Co, are from rougher runs with fewer k-points, on the structure relaxed from parallel spins. With the two compared states relaxed and with the full k-points, this state lies 158 meV per Co below the state that parallel spins led to. Some spins of a parallel start turned over by themselves, so there is no relaxed parallel state to compare with. The list leaves out further states, from −18.4 up.", "In its magnetic order, a distortion strains the crystal by up to 2.6%, which is averaged out in the structure that is given."]}}